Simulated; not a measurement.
{"material": "amorphous P₀.₇Ti₀.₃O₂.₃₅ on Ge₇Sn", "family": "amorphous insulators on silicon, germanium and other cubic channels", "design": {"channel": "Ge7Sn", "host": "P", "guest": "Ti", "share": 0.3, "nitrogen": 0}, "what": "one cell of amorphous P₀.₇Ti₀.₃O₂.₃₅", "formula": "Ti10O75P22", "method": "Quenched from the melt with the learned potential PET-MAD, which also gave the vibrations, and relaxed with its cell in r²SCAN (our DFT code). The gap with vibrations is from one snapshot, so its difference from the gap at rest is noisy. A gap is at Γ. It passes over one filled level for every 20 anions, and up to as many empty ones that are spread over fewer than ten atoms. The optical permittivity is from r²SCAN in VASP.", "check_against_measurements": {"summary": "This method failed its check, against internal photoemission from one group on 12 channels and photoemission from seven groups on silicon. Between channels, a change in the insulator's conduction edge over the channel's valence edge was 0.68 eV off (root mean square), where 0.5 was allowed and predicting no change gives 0.70. A change of insulator was 0.69 eV off for electrons, against 0.64, and 0.87 for holes, against 0.92. Without silica, both were about twice as far off as predicting no change. Against internal photoemission, the conduction edges of insulators other than silica lay 0.5 eV too low on silicon, on average, and 0.5 eV too high on germanium. Barriers for holes were 0.7 eV too high on average, and Al₂O₃'s and HfO₂'s on silicon 0.9 to 2.3 eV too high. Nine of the alloy channels weren't compared, SiGe among them. The channel's gap, which the barrier for electrons subtracts, is unchecked, as are the density, the permittivity and the bonds.", "properties": {}}, "caveats": ["By our own rule, a cell is partly crystallised if its cations' strongest Bragg peak is over half a perfect crystal's. Glassy ones have 0.15 to 0.4 of it, and some lie between.", "The hybrid's gaps of these glasses can miss those of real films by about 2 eV either way. Silica's is 9.9 eV against a measured 8.9 (Afanas'ev and Stesmans, 2000)."], "quench_ps": 14.1, "partly_crystallised": false, "density_g_cm3": 2.545, "optical_permittivity_zz": 2.88, "gap_ev": {"r2scan": 3.326, "hse06": 4.631, "dielectric_dependent_pbe0": 6.403, "dielectric_dependent_pbe0_with_vibrations": 6.259}, "cations": {"P": {"anions_around": 4.0, "median_bond_angstrom": 1.539}, "Ti": {"anions_around": 5.6, "median_bond_angstrom": 1.951}}, "largest_force_left_ev_angstrom": 0.042, "structure_from_learned_potential": {"lattice_angstrom": [[11.708, 0.0, 0.0], [0.0, 11.708, 0.0], [0.0, 0.0, 11.708]], "sites_fractional": [["O", 0.3171, 0.4605, 0.5187], ["O", 0.7385, 0.1608, 0.062], ["O", 0.9372, 0.2591, 0.1708], ["O", 0.0111, 0.0084, 0.8968], ["O", 0.8762, 0.8905, 0.6378], ["O", 0.0499, 0.7908, 0.5572], ["P", 0.3594, 0.3426, 0.5788], ["P", 0.3133, 0.6837, 0.272], ["Ti", 0.1092, 0.2645, 0.6891], ["P", 0.7701, 0.5528, 0.0967], ["P", 0.9735, 0.2339, 0.5174], ["P", 0.604, 0.0301, 0.4507], ["P", 0.2357, 0.4701, 0.4103], ["O", 0.2303, 0.7728, 0.2523], ["O", 0.8543, 0.5767, 0.7937], ["O", 0.6281, 0.1605, 0.4553], ["P", 0.9724, 0.7102, 0.4744], ["O", 0.259, 0.3769, 0.3267], ["O", 0.5513, 0.4232, 0.8591], ["Ti", 0.9545, 0.4957, 0.4233], ["O", 0.7128, 0.9701, 0.4778], ["O", 0.4594, 0.4834, 0.042], ["O", 0.08, 0.3764, 0.7952], ["P", 0.9515, 0.3869, 0.1558], ["O", 0.6489, 0.7538, 0.4164], ["O", 0.2147, 0.9578, 0.8721], ["O", 0.246, 0.7195, 0.8007], ["O", 0.9558, 0.2312, 0.6516], ["O", 0.4122, 0.5885, 0.7521], ["O", 0.6176, 0.0139, 0.9144], ["O", 0.2294, 0.1058, 0.0285], ["P", 0.6614, 0.494, 0.449], ["O", 0.125, 0.9306, 0.0621], ["Ti", 0.5808, 0.1482, 0.9968], ["O", 0.6431, 0.2021, 0.855], ["O", 0.4194, 0.1809, 0.9669], ["O", 0.977, 0.4512, 0.2648], ["O", 0.6396, 0.6079, 0.7796], ["P", 0.9966, 0.9421, 0.0185], ["O", 0.782, 0.759, 0.8451], ["O", 0.8529, 0.6236, 0.0317], ["O", 0.6227, 0.5179, 0.5711], ["O", 0.2712, 0.5888, 0.3601], ["Ti", 0.8264, 0.1362, 0.1714], ["O", 0.5267, 0.2559, 0.2919], ["O", 0.3434, 0.9137, 0.0436], ["O", 0.0493, 0.5808, 0.9151], ["O", 0.0016, 0.7642, 0.7678], ["P", 0.7579, 0.6622, 0.763], ["O", 0.927, 0.1419, 0.4467], ["O", 0.14, 0.1312, 0.7766], ["P", 0.6193, 0.9716, 0.2141], ["O", 0.4336, 0.7136, 0.313], ["O", 0.3299, 0.6045, 0.1541], ["Ti", 0.5376, 0.5044, 0.7174], ["O", 0.8675, 0.7819, 0.4468], ["O", 0.5878, 0.3172, 0.0452], ["O", 0.4629, 0.3788, 0.6488], ["O", 0.6488, 0.3579, 0.4399], ["O", 0.7422, 0.0107, 0.2336], ["O", 0.3883, 0.2618, 0.4845], ["P", 0.111, 0.0116, 0.809], ["O", 0.5305, 0.6708, 0.1172], ["O", 0.0356, 0.4105, 0.0609], ["O", 0.5795, 0.5438, 0.361], ["O", 0.3343, 0.2547, 0.1477], ["O", 0.7845, 0.5204, 0.4207], ["P", 0.3182, 0.6269, 0.8397], ["Ti", 0.7377, 0.8158, 0.5377], ["P", 0.6367, 0.2549, 0.3563], ["Ti", 0.1261, 0.4427, 0.9229], ["O", 0.611, 0.8538, 0.6425], ["O", 0.9544, 0.8249, 0.995], ["P", 0.681, 0.0799, 0.8155], ["O", 0.2649, 0.5157, 0.8854], ["O", 0.7418, 0.2369, 0.2864], ["P", 0.5708, 0.4274, 0.9863], ["O", 0.8248, 0.4312, 0.1201], ["P", 0.5284, 0.9526, 0.6635], ["O", 0.9336, 0.0209, 0.0959], ["O", 0.0796, 0.946, 0.6987], ["O", 0.6702, 0.5155, 0.0099], ["P", 0.2421, 0.9738, 0.0088], ["O", 0.9258, 0.355, 0.4811], ["O", 0.3943, 0.6679, 0.9526], ["P", 0.9898, 0.8439, 0.6682], ["O", 0.6034, 0.0585, 0.704], ["O", 0.3089, 0.1078, 0.3271], ["O", 0.9483, 0.603, 0.5478], ["O", 0.8015, 0.0579, 0.7964], ["O", 0.2664, 0.306, 0.6616], ["O", 0.0217, 0.6608, 0.3668], ["O", 0.1069, 0.2496, 0.5253], ["Ti", 0.9344, 0.6806, 0.8967], ["O", 0.4205, 0.9345, 0.7212], ["O", 0.1165, 0.476, 0.4554], ["O", 0.5522, 0.0022, 0.3323], ["P", 0.4308, 0.6135, 0.0672], ["Ti", 0.3567, 0.2353, 0.3137], ["P", 0.3098, 0.221, 0.0267], ["O", 0.5047, 0.0036, 0.5329], ["O", 0.2366, 0.3067, 0.9647], ["O", 0.7239, 0.6086, 0.2014], ["O", 0.5559, 0.0425, 0.1272], ["O", 0.7629, 0.6938, 0.6356], ["O", 0.6142, 0.844, 0.2055], ["Ti", 0.5942, 0.6966, 0.2864]]}, "structure_after_r2scan": {"lattice_angstrom": [[11.395, 0.27, 0.014], [0.27, 11.916, -0.344], [0.014, -0.344, 11.358]], "sites_fractional": [["O", 0.3177, 0.4522, 0.5319], ["O", 0.7565, 0.1557, 0.0883], ["O", 0.949, 0.258, 0.1669], ["O", 0.0113, 0.9978, 0.9053], ["O", 0.8603, 0.8827, 0.6513], ["O", 0.0351, 0.7774, 0.5524], ["P", 0.3628, 0.3313, 0.5775], ["P", 0.2975, 0.6909, 0.2986], ["Ti", 0.1083, 0.2422, 0.6652], ["P", 0.7715, 0.5531, 0.1043], ["P", 0.9911, 0.2218, 0.4679], ["P", 0.6013, 0.0431, 0.4566], ["P", 0.2373, 0.4746, 0.4208], ["O", 0.199, 0.7712, 0.2954], ["O", 0.8556, 0.5798, 0.7847], ["O", 0.631, 0.1696, 0.4563], ["P", 0.9491, 0.7029, 0.4688], ["O", 0.2616, 0.3879, 0.3233], ["O", 0.5409, 0.421, 0.8704], ["Ti", 0.9508, 0.489, 0.4169], ["O", 0.7088, 0.9777, 0.4914], ["O", 0.4553, 0.4854, 0.0657], ["O", 0.0675, 0.3592, 0.7684], ["P", 0.9584, 0.3808, 0.1473], ["O", 0.6228, 0.7699, 0.4366], ["O", 0.2192, 0.9519, 0.8557], ["O", 0.2266, 0.7062, 0.8115], ["O", 0.9623, 0.1991, 0.5995], ["O", 0.4061, 0.5854, 0.7476], ["O", 0.6619, 0.0309, 0.9029], ["O", 0.2448, 0.1025, 0.0136], ["P", 0.6453, 0.4936, 0.4451], ["O", 0.1516, 0.9286, 0.0587], ["Ti", 0.6101, 0.1515, 0.0096], ["O", 0.6753, 0.2218, 0.8736], ["O", 0.441, 0.1776, 0.9646], ["O", 0.9962, 0.4508, 0.255], ["O", 0.6355, 0.5973, 0.797], ["P", 0.0155, 0.9338, 0.0295], ["O", 0.7726, 0.7525, 0.8681], ["O", 0.8565, 0.6159, 0.0372], ["O", 0.613, 0.518, 0.5754], ["O", 0.2792, 0.5921, 0.3865], ["Ti", 0.851, 0.1339, 0.2041], ["O", 0.5284, 0.2307, 0.2723], ["O", 0.3718, 0.9129, 0.0172], ["O", 0.0486, 0.5654, 0.9066], ["O", 0.9973, 0.7596, 0.7717], ["P", 0.7468, 0.6613, 0.7744], ["O", 0.9509, 0.1408, 0.3726], ["O", 0.1213, 0.1215, 0.7704], ["P", 0.6338, 0.9699, 0.2188], ["O", 0.4192, 0.7318, 0.3279], ["O", 0.3127, 0.617, 0.1695], ["Ti", 0.5365, 0.4951, 0.7234], ["O", 0.8432, 0.7788, 0.4467], ["O", 0.596, 0.3231, 0.0609], ["O", 0.4679, 0.3627, 0.653], ["O", 0.605, 0.3671, 0.4263], ["O", 0.7533, 0.0146, 0.2538], ["O", 0.3925, 0.256, 0.471], ["P", 0.1043, 0.005, 0.8057], ["O", 0.5175, 0.6793, 0.127], ["O", 0.0353, 0.3946, 0.0407], ["O", 0.5671, 0.56, 0.364], ["O", 0.3254, 0.2681, 0.1329], ["O", 0.7735, 0.4968, 0.4144], ["P", 0.3065, 0.6142, 0.8416], ["Ti", 0.7172, 0.8268, 0.5575], ["P", 0.6295, 0.2547, 0.3521], ["Ti", 0.1239, 0.4249, 0.9025], ["O", 0.5943, 0.8897, 0.6649], ["O", 0.9755, 0.8176, 0.0066], ["P", 0.7123, 0.1078, 0.8089], ["O", 0.2642, 0.499, 0.8719], ["O", 0.7494, 0.2506, 0.2999], ["P", 0.5694, 0.4273, 0.0001], ["O", 0.8268, 0.4309, 0.1242], ["P", 0.5244, 0.0023, 0.679], ["O", 0.9543, 0.0124, 0.1183], ["O", 0.0702, 0.9335, 0.6938], ["O", 0.6669, 0.5165, 0.0185], ["P", 0.2627, 0.9718, 0.9919], ["O", 0.936, 0.3424, 0.4527], ["O", 0.3787, 0.6536, 0.9611], ["P", 0.9803, 0.834, 0.6717], ["O", 0.6179, 0.0961, 0.7028], ["O", 0.2946, 0.1142, 0.295], ["O", 0.9242, 0.6018, 0.543], ["O", 0.833, 0.09, 0.7677], ["O", 0.2677, 0.2883, 0.6554], ["O", 0.0007, 0.6467, 0.3577], ["O", 0.125, 0.2353, 0.4887], ["Ti", 0.9357, 0.675, 0.9012], ["O", 0.4162, 0.0137, 0.7465], ["O", 0.1142, 0.4829, 0.4686], ["O", 0.5506, 0.0075, 0.3345], ["P", 0.4185, 0.615, 0.0821], ["Ti", 0.3503, 0.2356, 0.297], ["P", 0.3192, 0.2171, 0.0088], ["O", 0.4964, 0.0336, 0.5415], ["O", 0.2433, 0.2914, 0.9333], ["O", 0.7239, 0.6147, 0.2133], ["O", 0.5766, 0.0299, 0.1196], ["O", 0.7319, 0.7029, 0.6497], ["O", 0.6324, 0.8435, 0.2144], ["Ti", 0.5851, 0.7095, 0.2961]]}, "run_times": ["r²SCAN and HSE06 on the channel's crystal in our DFT code (8 atoms): 55 s on 16 vCPUs (Intel Xeon).", "melt, quench and vibrations of the glass with PET-MAD, 6 runs (107 atoms): 1,302 to 2,799 s each on 4 vCPUs (AMD EPYC, Intel Xeon).", "r²SCAN relaxation of the glass in our DFT code, 6 runs (107 atoms): 359 to 962 s each on 16 vCPUs (AMD EPYC).", "levels of the glass in our DFT code, once with HSE06 and twice with dielectric-dependent PBE0, 6 runs (107 atoms): 219 to 554 s each on 16 vCPUs (AMD EPYC, Intel Xeon).", "melt and quench of the insulator on the channel with PET-MAD, 10 runs (238 atoms): 815 to 1,969 s each on 16 vCPUs (AMD EPYC, Intel Xeon).", "r²SCAN relaxation of the stack in our DFT code, 10 runs (238 atoms): 345 to 778 s each on 16 vCPUs (AMD EPYC, Intel Xeon)."]}